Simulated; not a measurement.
{"formula": "SrF2", "space_group": "Fm-3m", "property": "Bader charges", "method": {"name": "r²SCAN, with Bader's analysis of the density", "program": "our DFT code", "known_error": "In our tests on over 100 crystals, our DFT code's and VASP's mean charges of an element differed by 0.01 e in the median, and by about 0.3 e at most, in perchlorates, where our DFT code's match a calculation with all the electrons."}, "notes": ["A Bader charge is not an oxidation state: in a salt it's usually smaller, and in an alloy it also counts how the atoms share the space.", "Our own script averages the atoms' charges, and gives any maximum of the density on a bond between two like atoms of a non-metal or metalloid to those atoms.", "The remaining notes are on the crystal's structure and ground state.", "The gap of a halide in r²SCAN is typically 25 to 35% too narrow, by our tests."], "structure": {"cell": {"a": 5.791}, "sites": [["Sr", "4a", 0, 0, 0], ["F", "8c", 0.25, 0.25, 0.25]], "relaxed_in": "r²SCAN", "starting_structure": "a calculated one from the Materials Project"}, "values": {"mean_charges_e": {"Sr": 1.72, "F": -0.86}, "mean_basin_volumes_Å3": {"Sr": 16.4, "F": 15.8}}, "ground_state": {"method": "r²SCAN", "program": "our DFT code", "energy_above_hull_meV_per_atom": 0, "magnetic_order": "none"}, "notes_on_the_results": {"notes": ["The remaining notes are on the crystal's structure and ground state.", "The crystal's relaxation began in space group Pnma with 12 atoms in the primitive cell, and ended within 0.03 Å of the higher symmetry of space group Fm-3m."]}, "run_times": {"this_property": ["Our DFT code, r²SCAN single point with Bader charges (3 atoms, 9×9×9 k-mesh): 2 s on 4 vCPUs (AMD EPYC)."]}}